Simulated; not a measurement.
{"formula": "AuZnIn4", "space_group": "P4/mmm", "property": "orbital make-up of the electronic states", "method": {"name": "r²SCAN, with Löwdin's projections of the states", "program": "our DFT code", "known_error": "In our tests on 61 crystals, our DFT code and VASP agreed within 0.05 eV on a centre and 1 point on a share nine times in ten, but another choice of orbitals often changes a share by 10 to 60% of itself, and typically moves a centre by 0.1 eV, or by 0.3 for an early metal's d and 0.7 for a metal's p."}, "notes": ["Our DFT code projects the states on free atoms' orbitals, made orthogonal by Löwdin's method, and our own script averages over energy, so counts and shares are approximate.", "A shell's centre is the mean energy of the middle 80% of its filled states, over all its element's atoms, and its marks are the means around their 10% and 90% points. Its count includes its share of the bonds, so a formally empty shell has one too.", "In our tests against measurement (in arXiv:1505.05245 and arXiv:2007.11150), r²SCAN put the d states of Zn and Cd 1.6 to 3.2 eV too high.", "Energies are from the Fermi level, and states are counted down to −12 eV, or −17 for Zn 3d, In 5s and In 5p. A shell may have gaps between its marks, so its centre is a mean and needn't be a level. Weight in a distant band can pull a mark far out, and the centre too.", "Densities of states are of both spins, and are converged to about 5%, except beside narrow peaks and in dips. Those at the Fermi level are averaged over about 0.1 eV, so beside a steep edge they take in its tail.", "The rest of the states lies in shells that aren't named, such as most elements' outer s, or in no orbital, as between the atoms. Most metals' empty p shells aren't projected on, so their neighbours' counts and shares take in part of that weight.", "These states are calculated without spin–orbit coupling, which would split Au 5d and In 5p."], "structure": {"cell": {"a": 4.616, "c": 6.611}, "sites": [["Au", "1a", 0, 0, 0], ["Zn", "1d", 0.5, 0.5, 0.5], ["In", "4i", 0, 0.5, 0.2525]], "relaxed_in": "r²SCAN", "starting_structure": "a guess, made by putting other elements into another crystal's structure, and relaxing or resizing it with learned potentials"}, "values": {"filled_shells": {"Au 5d": {"electrons_per_atom": 9.5, "centre_eV": -5.36, "lower_mark_eV": -6.3, "upper_mark_eV": -4.2}, "Zn 3d": {"electrons_per_atom": 9.9, "centre_eV": -7.86, "lower_mark_eV": -8.0, "upper_mark_eV": -7.7}, "In 5s": {"electrons_per_atom": 1.3, "centre_eV": -5.43, "lower_mark_eV": -8.8, "upper_mark_eV": -1.3}, "In 5p": {"electrons_per_atom": 2.1, "centre_eV": -3.52, "lower_mark_eV": -7.8, "upper_mark_eV": -0.6}}, "states_at_the_fermi_level_per_eV_per_atom": 0.36, "mean_states_per_eV_per_atom_in_ranges_from_the_fermi_level": {"−1.5 to 0 eV": 0.35, "−0.3 to 0 eV": 0.34, "0 to 0.3 eV": 0.32, "0 to 1.5 eV": 0.33}, "shares_at_the_fermi_level_percent": {"In 5p": 63, "In 5s": 23, "Au 5d": 4, "Zn 3d": 1, "the rest": 10}, "states_at_the_fermi_level_per_eV_per_atom_of_its_element": {"Au 5d": 0.082, "Zn 3d": 0.012, "In 5s": 0.12, "In 5p": 0.34}}, "ground_state": {"method": "r²SCAN", "program": "our DFT code", "energy_above_hull_meV_per_atom": 0, "magnetic_order": "none"}, "notes_on_the_results": {"notes": ["Within 1.5 eV of the Fermi level the density of states, per eV and atom and averaged over about 0.1 eV, is highest (0.40) at the upper end of that range. Within 1.5 eV of the Fermi level it is lowest (0.27) at +0.90 eV."]}, "run_times": {"this_property": ["Our DFT code, r²SCAN single point with density of states (6 atoms, 384 k-points, 1,960-point k-mesh for the density of states): 35 s on 4 vCPUs (AMD EPYC)."]}}